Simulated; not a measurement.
{"formula": "LiSr4Si4N8F", "space_group": "P4nc", "property": "band gap under pressure", "method": {"name": "r²SCAN, from cells of slightly less and more volume with the shape and atoms relaxed, at 0 K", "program": "dft", "known_error": "In our tests of r²SCAN on nine mostly stiff crystals without moments, the gap's dE/d ln V was on average 1.0 eV from the measured one and its dE/dP 7 meV per GPa, though a soft crystal's error per GPa can be many times that."}, "notes": ["The remaining notes are on the crystal's structure and ground state.", "The gap in r²SCAN is typically 20 to 30% too narrow, by our tests."], "values": {"gap_slope_with_pressure_meV_per_GPa": 54.0, "gap_slope_with_log_volume_eV": -7.06, "least_direct_gap_slope_with_log_volume_eV": -7.06, "hydrostatic_bulk_modulus_GPa": 131}, "structure": {"cell": {"a": 9.319, "c": 5.5}, "sites": [["Li", "2a", 0, 0, -0.0009], ["Sr", "8c", 0.0561, 0.2667, 0.4102], ["Si", "8c", 0.1196, 0.7702, 0.9077], ["N", "8c", 0.0644, 0.2085, 0.9142], ["N", "8c", 0.1729, 0.675, 0.6568], ["F", "2a", 0, 0, 0.371]], "relaxed_in": "r²SCAN", "starting_structure": "a calculated one from the Materials Cloud three-dimensional crystals database, as copied in the data set Massive Atomic Diversity"}, "ground_state": {"method": "r²SCAN", "program": "dft", "energy_above_hull_meV_per_atom": 0, "band_gap_eV": 2.74, "magnetic_order": "none"}, "notes_on_the_results": {"notes": ["With 2% less and more volume (steps of 0.02 in ln V), and the shape and atoms relaxed, the pressure changes by +2.74 and −2.49 GPa, which is a bulk modulus of 131 GPa. Each 1% of volume changes a by 0.37% and c by 0.25%.", "The r²SCAN gap changes by +143 meV when squeezed and by −139 meV when stretched, so dE/d ln V is −7.06 eV and dE/dP is 54.0 meV per GPa.", "The gap stays direct, so the least direct gap has nearly the same slope."]}, "run_times": {"this_property": ["r²SCAN relaxation in a fixed cell, 5 runs (36 atoms, 80 k-points): from 24 s (1 step) to 54 s (6 steps) on 16 vCPUs (AMD EPYC), summing to 3.2 min.", "r²SCAN single point with band energies, 3 runs (36 atoms, 24 k-points): from 23 s (bands at 30 k-points) to 38 s (bands at 40 k-points) on 16 vCPUs (AMD EPYC), summing to 93 s.", "Together these used 77 vCPU-minutes."]}}